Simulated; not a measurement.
{"formula": "Zr2TaAl", "space_group": "Pmmm", "property": "electric field gradients and quadrupole couplings", "method": {"name": "r²SCAN", "program": "dft", "known_error": "In our tests on 74 crystals, 83 quadrupole couplings of various elements lay typically 10% from the measured ones, and within 25% four times in five, though small ones can be far off."}, "notes": ["The gradients are for atoms at rest. Vzz is the tensor's principal value of largest size. A coupling is the size of eQVzz/h, for the isotope's tabulated quadrupole moment Q (Stone, IAEA, INDC(NDS)-0833, 2021).", "Spin–orbit coupling is left out, which can move the gradients at and beside Ta. In our tests it moved some heavy elements' by next to nothing, and Bi's in Bi₂Se₃ by over half."], "caution": "Some of these results are doubtful; see the notes after them.", "structure": {"cell": {"a": 3.19, "b": 3.774, "c": 6.633}, "sites": [["Zr", "2q", 0, 0, 0.2546], ["Ta", "1f", 0.5, 0.5, 0], ["Al", "1h", 0.5, 0.5, 0.5]], "relaxed_in": "r²SCAN", "starting_structure": "a calculated one from the Alexandria database"}, "values": {"sites": {"Zr": {"Vzz_1e21_V_per_m2": 0.92, "asymmetry": 0.71, "isotope": "91Zr", "quadrupole_coupling_size_MHz": 3.93, "highest_NQR_line_MHz": 1.09}, "Ta": {"Vzz_1e21_V_per_m2": -17.8, "asymmetry": 0.54, "isotope": "181Ta", "quadrupole_coupling_size_MHz": 1367, "highest_NQR_line_MHz": 284}, "Al": {"Vzz_1e21_V_per_m2": -1.13, "asymmetry": 0.82, "Vzz_axis": "along b", "isotope": "27Al", "quadrupole_coupling_size_MHz": 4.01, "highest_NQR_line_MHz": 1.09}}}, "ground_state": {"method": "r²SCAN", "program": "dft", "energy_above_hull_meV_per_atom": 112, "magnetic_order": "none"}, "notes_on_the_results": {"notes": ["By Löwdin's projections, Al's p orbital along the axis of Vzz holds 0.87 electrons, and the two across it 0.81 each on average. These counts move charge from anions to cations, so they compare only between sites with like neighbours, and to about 0.03 electron. In our tests an imbalance of under 0.2 electron followed the gradient poorly.", "At Zr and Ta, a coarser mesh of k-points may change the gradient by up to a quarter, or by 0.04 × 10²¹ V/m² where it is small.", "Where the asymmetry is near 1, Vzz's sign and axis say little."]}, "run_times": {"this_property": ["r²SCAN single point with electric field gradients, 2 runs (4 atoms): 13 s (4,860 k-points) and 25 s (12,096 k-points) on 16 vCPUs (Intel Xeon).", "r²SCAN single point (4 atoms, 2,520 k-points): 29 s on 4 vCPUs (Intel Xeon).", "Together these used 12 vCPU-minutes."]}}